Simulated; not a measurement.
{"formula": "ScGa3N4", "space_group": "Cm", "property": "core-level binding energy in X-ray photoemission", "of": {"line": "N 1s"}, "method": {"name": "HSE06 without the valence electrons' spin–orbit coupling, with a core electron taken out of one atom in a supercell of 64 atoms, and the valence electrons relaxed (ΔSCF)", "program": "dft", "known_error": "In our tests without moments, this calculation in HSE06 missed 25 measured lines of B to Ti by 0.45 eV on average, mostly on the low side."}, "notes": ["The hole leaves the supercell charged. The DFT code adds 0.38 eV for its periodic images, with the electrons' permittivity of 5.7 to 5.9 that it gives in r²SCAN.", "Counted from the valence band's top, an energy tells as much of that top as of the atom's charge, and a spectrum that is counted from the Fermi level would lie higher.", "The sites of N are numbered as the structure lists them, and a value without a site is the mean over its atoms.", "The energies are the calculation's own, with no measured line to set their scale. In the supercell, the DFT code's search for a lower state of the electrons was off. Satellites, vibrations and surfaces are left out.", "The remaining notes are on the crystal's structure and ground state.", "The gap in r²SCAN is typically 20 to 30% too narrow, by our tests."], "structure": {"cell": {"a": 11.922, "b": 3.263, "c": 5.664, "beta": 118.33}, "sites": [["Sc", "2a", 0, 0, 0], ["Ga", "2a", 0.2433, 0, 0.9038], ["Ga", "2a", 0.4974, 0, 0.4916], ["Ga", "2a", 0.7493, 0, 0.4161], ["N", "2a", 0.057, 0, 0.7067], ["N", "2a", 0.3067, 0, 0.3015], ["N", "2a", 0.5645, 0, 0.242], ["N", "2a", 0.8014, 0, 0.8011]], "relaxed_in": "r²SCAN", "starting_structure": "an ordered model of a disordered alloy, made by putting other elements into a structure from the Materials Project or the Crystallography Open Database and relaxing it with the learned potential PET-OMat"}, "values": {"binding_energy_from_the_valence_band_top_eV": 393.99, "binding_energy_from_the_valence_band_top_by_site_eV": {"N1": 393.95, "N2": 394.39, "N3": 393.56, "N4": 394.05}, "counted_from": "the valence band's top"}, "ground_state": {"method": "r²SCAN", "program": "dft", "energy_above_hull_meV_per_atom": 135, "magnetic_order": "none"}, "notes_on_the_results": {"notes": ["The same calculation in plain r²SCAN gives a mean of 394.98 eV. Part of that difference is the core's own, and alike in all of the element's crystals.", "The energies include +0.09 eV, by which a finer search of the k-points moves their zero in the ground state's own functional."]}, "run_times": {"this_property": ["HSE06 single point (8 atoms, 64 k-points): 13 s on 16 vCPUs (AMD EPYC).", "r²SCAN DFPT permittivity and Born charges with their ground state (8 atoms, 200 k-points, further k-points of its own for the field's response): 13 s on 16 vCPUs (AMD EPYC).", "pydefect, image-charge correction: 1 s on 4 vCPUs (Intel Xeon).", "HSE06 ΔSCF core-level binding energy from a ground state and a spin-polarised core-hole run, 4 runs (64 atoms, 8 k-points): 30 to 31 min each on 16 vCPUs (AMD EPYC), summing to 2.1 h.", "r²SCAN single point (8 atoms, 64 k-points): 7 s on 4 vCPUs (AMD EPYC).", "r²SCAN ΔSCF core-level binding energy from a ground state and a spin-polarised core-hole run, 4 runs (64 atoms, 8 k-points): 49 to 62 s each on 16 vCPUs (AMD EPYC), summing to 3.8 min.", "Together these used 34 vCPU-hours."]}}